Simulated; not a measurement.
{"formula": "K2TlSbI6", "space_group": "R3", "property": "relaxed structure and formation energy", "method": {"name": "r²SCAN+rVV10", "program": "our DFT code"}, "notes": ["A learned potential took the relaxation's first steps, and DFT finished it. No distortion of lower symmetry was looked for, except any that an order of spins or orbitals brings, so the crystal may be unstable against one.", "The values with spin–orbit coupling rest on a further run, with no atom moved. All the others leave it out. In our tests on six compounds, our DFT code and VASP differed by 0.01 eV per atom on average in the coupling's effect on the formation energy.", "The hull is built from a list of measured and predicted phases of these elements, in the same method. Most of those were relaxed by a learned potential and then loosely by DFT, which in a few left the potential's cell as it was.", "Without spin–orbit coupling, which lowers free atoms of Tl, Pb, Bi and Po, the cohesive energy is too high.", "A label such as K1 counts that element's sites, in the structure's order.", "The formation energy is relative to bcc K, hcp Tl, rhombohedral Sb and solid I₂.", "Our list of phases has no other structure of this formula, so none was compared.", "Without spin–orbit coupling, the gap in r²SCAN+rVV10 of a halide of Tl or Pb is typically about 10% too narrow.", "With spin–orbit coupling a gap in r²SCAN+rVV10 is usually too narrow, so it needn't be nearer the real one than the gap without."], "structure": {"cell": {"a": 8.56, "c": 21.4}, "sites": [["K", "3a", 0, 0, 0], ["K", "3a", 0, 0, 0.4851], ["Tl", "3a", 0, 0, 0.2019], ["Sb", "3a", 0, 0, 0.6945], ["I", "9b", 0.0179, 0.4006, 0.4404], ["I", "9b", 0.0644, 0.6941, 0.2767]], "relaxed_in": "r²SCAN+rVV10", "before_relaxation": {"source": "a calculated one from the Alexandria database", "space_group": "R3", "cell": {"a": 8.659, "c": 22.381}, "sites": [["K", "3a", 0, 0, 0], ["K", "3a", 0, 0, 0.4889], ["Tl", "3a", 0, 0, 0.2011], ["Sb", "3a", 0, 0, 0.6939], ["I", "9b", 0.0185, 0.4011, 0.437], ["I", "9b", 0.0683, 0.6977, 0.2781]]}}, "values": {"formation_energy_eV_per_atom": -0.936, "energy_above_hull_meV_per_atom": 45, "cohesive_energy_eV_per_atom": 2.51, "band_gap_eV": 1.71, "gap_is_direct": true, "least_direct_gap_eV": 1.71, "density_g_per_cm3": 4.28, "volume_Å3_per_atom": 45.27, "magnetic_order": "none", "formation_energy_with_spin_orbit_eV_per_atom": -0.907, "band_gap_with_spin_orbit_eV": 1.22, "least_direct_gap_with_spin_orbit_eV": 1.22, "dimensions_of_bonding": 3, "is_polar": true, "nearest_neighbours_Å": {"Sb–I": 3.03, "Tl–I": 3.34, "K–I": 3.48}, "neighbours": {"K1": "6 I (3 at 3.48 and 3 at 3.59 Å) [KI₆ octahedron, angles 73 to 109°]", "K2": "6 I (3 at 3.49 and 3 at 3.61 Å)", "Tl": "6 I (3 at 3.34 and 3 at 3.43 Å) [TlI₆ octahedron, angles 85 to 99°]", "Sb": "6 I at 3.03 Å [SbI₆ octahedron]", "I1": "1 Sb at 3.03 Å, 1 Tl at 3.43 Å and 2 K at 3.49 and 3.59 Å", "I2": "1 Sb at 3.03 Å, 1 Tl at 3.34 Å and 2 K at 3.48 and 3.61 Å"}, "lowest_mixture_of_other_formulas": [{"formula": "K3Sb2I9", "space_group": "P2_1/c", "share_of_atoms": 0.467, "formation_energy_eV_per_atom": -0.95, "structure_is_by_analogy": true}, {"formula": "Tl3SbI6", "space_group": "P2_1/c", "share_of_atoms": 0.333, "formation_energy_eV_per_atom": -0.594, "structure_is_by_analogy": true}, {"formula": "KI", "space_group": "Fm-3m", "share_of_atoms": 0.2, "formation_energy_eV_per_atom": -1.693, "structure_is_from": "the Materials Project"}], "energy_above_that_mixture_meV_per_atom": 45}, "notes_on_the_results": {"notes": ["Through its 6 I, Tl shares corners with 6 Sb. Through its 6 I, Sb shares corners with 6 Tl. That count leaves out K.", "No moments survive from a start with parallel spins.", "The band gap is direct, at Γ."], "on_the_method": {"known_error": "On compounds with a large volume per atom in our tests, it missed measured formation enthalpies by 0.06 eV per atom and volumes by 1.7% on average. Its competing phases and elements may have used any of our builds. Put on one zero, their energies agreed within 0.13 meV per atom in nine of ten, but about one magnetic run in fifty ended in another state."}}, "run_times": {"relaxation_and_ground_state": ["The learned potential PET-MAD, first guess at the structure, which DFT may not use (10 atoms): 13 s on 4 vCPUs (Intel Xeon).", "Our DFT code, r²SCAN+rVV10 single point, 2 runs (10 atoms): 10 s (16 k-points) and 27 s (3×3×3 k-mesh, spin-polarised) on 4 vCPUs (Intel Xeon).", "Our DFT code, r²SCAN+rVV10 relaxation, 2 runs (10 atoms): 9 s (3×3×3 k-mesh, 7 steps) and 16 s (98 k-points, 2 steps) on 16 vCPUs.", "Our DFT code, r²SCAN+rVV10 single point with band energies (10 atoms, 3×3×3 k-mesh, bands at 43 k-points): 15 s on 16 vCPUs (Intel Xeon).", "Our DFT code, r²SCAN+rVV10 single point with band energies (10 atoms, 3×3×3 k-mesh, bands at 3 k-points): 11 s on 4 vCPUs (Intel Xeon).", "Our DFT code, r²SCAN+rVV10+SOC single point with band energies, 2 runs (10 atoms, 16 k-points): 8 s (with a search for the band edges over many further k-points) and 14 s (bands at 8 k-points) on 16 vCPUs.", "Together these used 21 vCPU-minutes."]}}